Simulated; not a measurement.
{"formula": "HfAu2", "space_group": "I4/mmm", "property": "shifts of the vibrations at Γ with pressure", "method": {"name": "harmonic modes at Γ, from force constants by displacements in r²SCAN, in cells with 2% less and more volume, with the shape and atoms relaxed, in the same magnetic order", "program": "The DFT code, with our own scripts for the modes and their slopes", "known_error": "In our only test on a metal, Sb, the slope was nearly twice the measured one, while in 14 insulators without moments, half of 62 measured slopes, all under 10 cm⁻¹ per GPa, were met within 0.4."}, "notes": ["A Grüneisen parameter is −d ln ν/d ln V, and a slope is that times the frequency over the bulk modulus, both at zero pressure and 0 K.", "In our tests, two codes' Grüneisen parameters differed by up to 0.15 for lines above 170 cm⁻¹, and mostly by up to 0.4 for those from 90 to 150, and none under 90 was compared. For a line near 90 cm⁻¹ that pressure softens fast, they were −5.9 and −4.4.", "In our tests on 20 non-magnetic metals in r²SCAN, 1.5 times the k-points along each axis changed the highest line's Grüneisen parameter by 3% or less in 18, and by 10 and 14% in the other two.", "The k-points can move a metal's low modes far: in our tests a denser mesh raised one by half in one metal, and made a large imaginary one real in another.", "The values leave out spin–orbit coupling."], "caution": "Some of these results are doubtful; see the notes after them.", "structure": {"cell": {"a": 3.553, "c": 8.723}, "sites": [["Hf", "2a", 0, 0, 0], ["Au", "4e", 0, 0, 0.3325]], "relaxed_in": "r²SCAN", "starting_structure": "a calculated one from the Materials Project"}, "values": {"highest_mode_slope_cm-1_per_GPa": 2.1, "highest_mode_gruneisen_parameter": 2.4, "least_gruneisen_parameter_of_modes_from_50_cm-1": 2.1, "modes": [{"frequency_cm-1": 93, "symmetry": "Eu", "allowed_in": "infrared", "gruneisen_parameter": 3.6, "slope_cm-1_per_GPa": 2.0, "kinetic_energy_and_motion": "Hf 69%, Au 31%"}, {"frequency_cm-1": 105, "symmetry": "Eg", "allowed_in": "Raman", "gruneisen_parameter": 3.0, "slope_cm-1_per_GPa": 1.9, "kinetic_energy_and_motion": "Au 100%"}, {"frequency_cm-1": 138, "symmetry": "A1g", "allowed_in": "Raman", "gruneisen_parameter": 2.1, "slope_cm-1_per_GPa": 1.7, "kinetic_energy_and_motion": "Au 100%"}, {"frequency_cm-1": 146, "symmetry": "A2u", "allowed_in": "infrared", "gruneisen_parameter": 2.4, "slope_cm-1_per_GPa": 2.1, "kinetic_energy_and_motion": "Hf 69%, Au 31%"}], "bulk_modulus_GPa": 168, "percent_change_of_axes_for_1_percent_of_volume": {"a": 0.39, "c": 0.22}}, "ground_state": {"method": "r²SCAN", "program": "dft", "energy_above_hull_meV_per_atom": 0, "magnetic_order": "ferromagnetic", "kind_of_order_is_decided_in_this_method": false}, "notes_on_the_results": {"notes": ["If it's really a metal, free electrons largely hide the infrared lines.", "A separate calculation of its harmonic spectrum, by frozen waves, found no imaginary mode at its own wavevectors.", "The remaining notes are on the crystal's structure and ground state.", "The magnetic order is undecided, since the lowest states are too close to rank with confidence. DFT often gives a metal weak moments that the real one lacks, so this one's may not be real."]}, "run_times": {"this_property": ["r²SCAN relaxation in a fixed cell, 5 runs (3 atoms, 4,000 k-points, spin-polarised): from 8 s (1 step) to 20 s (3 steps) on 16 vCPUs, summing to 61 s.", "r²SCAN finite-difference Γ-point phonons with their ground state, 3 runs (3 atoms, 4,000 k-points, spin-polarised): 1.8 to 4.1 min each on 16 vCPUs, summing to 10 min.", "Together these used 2.9 vCPU-hours."]}}